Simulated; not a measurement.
{"formula": "C7H2NBr2Cl", "space_group": "P2_1/m", "property": "orbital make-up of the electronic states", "method": {"name": "r²SCAN+rVV10, with Löwdin's projections of the states", "program": "our DFT code", "known_error": "In our tests on 61 crystals, our DFT code and VASP agreed within 0.05 eV on a centre and 1 point on a share nine times in ten, but another choice of orbitals often changes a share by 10 to 60% of itself, and typically moves a centre by 0.1 eV, or by 0.3 for an early metal's d and 0.7 for a metal's p."}, "notes": ["Our DFT code projects the states on free atoms' orbitals, made orthogonal by Löwdin's method, and our own script averages over energy, so counts and shares are approximate.", "A shell's centre is the mean energy of the middle 80% of its filled states, over all its element's atoms, and its marks are the means around their 10% and 90% points. Its count includes its share of the bonds, so a formally empty shell has one too.", "What a shell has below the lowest energy that is counted, as in the 2s bands of N, O and F, is left out, so its count can be short.", "Energies are from the valence-band top, and states are counted down to −12 eV. A shell may have gaps between its marks, so its centre is a mean and needn't be a level. Weight in a distant band can pull a mark far out, and the centre too.", "The shares of the highest filled and the lowest empty state are means over any states that are degenerate with them. Those within 0.3 eV can differ, since a flatter band nearby can outweigh that state.", "The rest of the states lies in shells that aren't named, such as most elements' outer s, or in no orbital, as between the atoms.", "These states are calculated without spin–orbit coupling, which would split Br 4p.", "The remaining notes are on the crystal's structure and ground state.", "In a crystal of molecules, the gap in r²SCAN+rVV10 was typically 35 to 45% narrower than by G₀W₀ in our tests."], "structure": {"cell": {"a": 4.717, "b": 10.022, "c": 8.5, "beta": 93.31}, "sites": [["C", "2e", 0.1129, 0.25, 0.3016], ["C", "2e", 0.3358, 0.25, 0.4206], ["C", "2e", 0.6726, 0.25, 0.0703], ["C", "4f", 0.0015, 0.1296, 0.24], ["C", "4f", 0.2186, 0.6286, 0.8749], ["H", "4f", 0.3016, 0.535, 0.921], ["N", "2e", 0.5181, 0.25, 0.5177], ["Br", "4f", 0.1633, 0.533, 0.3101], ["Cl", "2e", 0.3977, 0.25, 0.9274]], "relaxed_in": "r²SCAN+rVV10", "starting_structure": "a measured one from the Crystallography Open Database"}, "values": {"filled_shells": {"C 2p": {"electrons_per_atom": 2.6, "centre_eV": -5.01, "lower_mark_eV": -9.7, "upper_mark_eV": -1.1}, "H 1s": {"electrons_per_atom": 0.7, "centre_eV": -5.99, "lower_mark_eV": -9.3, "upper_mark_eV": -3.8}, "N 2p": {"electrons_per_atom": 3.5, "centre_eV": -3.09, "lower_mark_eV": -4.5, "upper_mark_eV": -1.5}, "Br 4p": {"electrons_per_atom": 4.9, "centre_eV": -2.12, "lower_mark_eV": -5.4, "upper_mark_eV": -0.6}, "Cl 3p": {"electrons_per_atom": 5.0, "centre_eV": -3.15, "lower_mark_eV": -6.6, "upper_mark_eV": -1.2}}, "shares_within_0.3_eV_of_the_valence_band_top_percent": {"Br 4p": 47, "C 2p": 45, "Cl 3p": 4, "N 2p": 4, "the rest": 1}, "shares_within_0.3_eV_of_the_conduction_band_bottom_percent": {"C 2p": 74, "N 2p": 15, "Cl 3p": 3, "Br 4p": 3, "the rest": 5}, "shares_of_the_highest_filled_state_percent": {"Br 4p": 59, "C 2p": 39, "Cl 3p": 2}, "shares_of_the_lowest_empty_state_percent": {"C 2p": 75, "N 2p": 16, "Br 4p": 3, "Cl 3p": 2, "the rest": 5}}, "ground_state": {"method": "r²SCAN+rVV10", "program": "our DFT code", "energy_above_hull_meV_per_atom": 309, "magnetic_order": "none"}, "run_times": {"this_property": ["Our DFT code, r²SCAN+rVV10 single point with density of states (26 atoms, 54 k-points, 504-point k-mesh for the density of states): 36 s on 16 vCPUs (AMD EPYC)."]}}